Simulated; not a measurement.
{"step": "MoO2(NH3)Br2* → MoO2Br2* + NH3*", "face": "β-Mo₂N(001)", "about": "Part of a network of reactions for the thermal atomic layer deposition of Mo2N on itself. The slab was cut from the crystal at rev-vdW-DF2's lattice (a = 4.244, c = 7.987 Å), and is 10.3 Å thick, with its lowest 67% of atoms held and Mo and N outermost. In rev-vdW-DF2 it had the lowest surface energy of 12 endings with the film's own formula, of 8 low-index faces that aren't polar, each in its smallest cell. In rev-vdW-DF2's tests of this slab with Cl, CO and an adatom, a finer k-mesh than the energies' moved an energy of adsorption by up to 0.03 eV (1.3%), a wider cell (where the site was the same) by 0.01 eV (0.4%), and more held layers by 0.01 eV (0.6%), where the percentages are of those energies' mean size. In rev-vdW-DF2 3.5% of the bulk crystal's phonon modes are imaginary, down to 125i cm⁻¹, so it may distort, though this slab didn't. By that functional's static energies this ending would take up more N wherever the film is stable, so a lone fragment here binds to a face that would probably be partly covered. Vibrations are taken on a rigid slab, so by the reduced mass the stretch of a bond to one of its N, other than H's, can be a quarter or more too low. The film is taken to be this form of the crystal, though it may grow in another, or be amorphous.", "method": "Plane-wave PAW DFT in our DFT code. rev-vdW-DF2 made the structures and vibrations, from starts that learned potentials proposed, and r²SCAN+rVV10, optB88-vdW and RPBE are single points on those structures. optB88-vdW is close kin to rev-vdW-DF2, so their agreement shows little, and RPBE has no dispersion, so it binds large fragments too weakly. A star marks what is adsorbed. Each fragment is alone in its cell on a clean face, where a film that grows is crowded and rough. Energies are electronic, with no zero-point energy unless they say so. The slab is Mo72N36, with its lowest 72 atoms held, in a cell of 1.08 nm² by 32.5 Å, with a dipole correction. Its k-mesh is 2×2 shifted for structures and 3×3 shifted for energies, which are extrapolated from a Gaussian smearing of 0.2 eV. Each energy had a search for lower electronic states. rev-vdW-DF2's also tested for a magnet, and the other methods have spin only where it found one. Wavenumbers are with the slab held still, so by the reduced mass the stretch of a bond to one of its atoms is too low, by up to about half where that atom is much the lighter. Reactants and products are each at their lowest found, and apart, from runs that aren't among those timed here. For a metal complex that any cycle doses, a whole silane, H2, O2, O3 and N2O, that is only among the forms in which it lands from the gas. Atoms count as bonded within 1.22 times the sum of their covalent radii plus 0.1 Å, and hollows of different stacking aren't told apart.", "search": "The learned potential PET-MAD began 18 scans and 40 guesses with the bonds half made, and refined the lowest, which it also tried at 24 other places. Another learned potential climbed from 32 copies of the lowest tops. DFT tried 3 of the lowest paths, and a lower one may exist. Moves between sites and conformers are taken to be faster than the step. One calculator jumped between all these structures, which is the likely cause of any warning on its trajectory's energy.", "known_errors": ["Against 15 barriers of small molecules on Ru, Rh, Ir and NiAl, derived from measurements (three are those of functionals that match molecular beams, one of them RPBE), the mean absolute error was 0.41 eV (46% of the mean size) in rev-vdW-DF2, 0.50 (55%) in r²SCAN+rVV10, 0.35 (39%) in optB88-vdW and 0.16 (18%) in RPBE. On average rev-vdW-DF2 put the 7 from the gas 0.56 eV (77%) too low, the 5 splittings on the surface 0.29 eV (31%) too low and the 3 recombinations 0.28 eV (22%) too high. In rev-vdW-DF2, 29 differences between them of over 0.2 eV (0.87 on average) were 58% off, and 86% had the right sign. So rev-vdW-DF2 missed our pass mark (0.2 eV and 25%, with differences under 50% off and 85% right in sign). RPBE met it. Trends between faces are barely tested. No measured case had a halogen, a precursor or a large ligand, or was on Mo or a silicide.", "In all 26 whole reactions that were checked against tabulated enthalpies (of metal halides, carbonyls and RuO₄), all four methods put the way from the gaseous precursor to the film too far uphill, by a mean 1.6 to 1.9 eV a molecule (47% to 57% of the mean size). Their spread doesn't show this error, and how it's shared among the steps is unknown.", "A random 162 steps were searched again on PET-MAD alone, about three times as hard and from another seed. In rev-vdW-DF2 its top was over 0.1 eV lower (about 14% of a typical barrier) in 24, and that much higher in 11. Only 10 of the lower ones were converged saddles that lead to the products, and those were at most 0.5 eV lower.", "As a test of the program alone, VASP made r²SCAN+rVV10 single points on the same structures for 1099 steps of smaller fragments without spin. Its barriers differed from our DFT code's by a mean 0.004 eV (0.6% of their mean size), and by at most 0.03."], "outcome": "The top is a saddle that was converged on DFT's forces, with a negative curvature along its mode. DFT relaxations from its two sides gave the structures before and after it. Those could stop at 0.05 eV/Å, so either may be a shelf and no true minimum.", "top_above_the_reactants_eV": {"rev-vdW-DF2": 0.88, "r²SCAN+rVV10": 0.97, "optB88-vdW": 0.86, "RPBE": 0.69, "range": "0.28 eV, 33% of their mean size (0.11 eV without RPBE)"}, "reaction_energy_eV": {"rev-vdW-DF2": -0.17, "r²SCAN+rVV10": -0.11, "optB88-vdW": -0.17, "RPBE": -0.05, "range": "0.12 eV, 96% of their mean size (0.06 eV without RPBE)", "signs": "agree"}, "rates": {"about": "By transition-state theory, at kT/h over the highest in free energy of the top and the two sides, with no tunnelling, diffusion or count of equivalent paths. Where two fragments meet, a constant is per site, and is to be multiplied by both coverages. The adsorbate's atoms vibrate harmonically on a rigid slab, with imaginary modes and those under 50 cm⁻¹ raised to that, which understates the entropy of what is loosely bound.", "°C": [200, 300, 400], "forward": {"rev-vdW-DF2_zero_point_change_to_the_top_eV": -0.07, "rev-vdW-DF2_prefactor_over_the_top_at_300_°C_per_s": "4.2e+13", "log10_rate_constant_per_s": {"rev-vdW-DF2": [4.9, 6.5, 7.6], "r²SCAN+rVV10": [4.0, 5.7, 7.0], "optB88-vdW": [5.2, 6.7, 7.8], "RPBE": [7.0, 8.2, 9.1], "range": [3.0, 2.5, 2.1], "range_without_RPBE": [1.2, 1.0, 0.8]}}, "backward": {"rev-vdW-DF2_zero_point_change_to_the_top_eV": -0.06, "rev-vdW-DF2_prefactor_over_the_top_at_300_°C_per_s": "2.0e+13", "log10_rate_constant_per_s": {"rev-vdW-DF2": [2.7, 4.6, 5.9], "r²SCAN+rVV10": [2.4, 4.3, 5.7], "optB88-vdW": [3.0, 4.9, 6.2], "RPBE": [6.0, 7.4, 8.3], "range": [3.6, 3.1, 2.6], "range_without_RPBE": [0.6, 0.6, 0.5]}}}, "in_rev-vdW-DF2": {"apart": {"MoO2(NH3)Br2*": "Mo to 4 Mo; Br to 1 Mo (×2); O to 1 Mo (×2)", "MoO2Br2*": "Mo to 4 Mo; Br to 1 Mo (×2); O to 1 Mo (×2)", "NH3*": "N to 1 Mo"}, "along_the_path": {"before": {"eV_against_the_top_on_the_structures_mesh": -0.89, "parting_Mo1–N4_Å": 2.29, "bonded": "Mo to 4 Mo; Br to 1 Mo (×2); O to 1 Mo (×2)"}, "top": {"eV_against_the_top_on_the_structures_mesh": 0.0, "parting_Mo1–N4_Å": 3.62, "bonded": "Mo to 4 Mo; Br to 1 Mo (×2); O to 1 Mo (×2)"}, "after": {"eV_against_the_top_on_the_structures_mesh": -1.47, "parting_Mo1–N4_Å": 4.43, "bonded": "Mo to 4 Mo; Br to 1 Mo (×2); N to 1 Mo; O to 1 Mo (×2)"}}, "at_the_top": {"bonds_to_the_slab_Å": {"Mo1–Mo(s)": [2.73, 2.78, 2.9, 2.99], "Br2–Mo(s)": [2.62], "Br3–Mo(s)": [2.62], "O8–Mo(s)": [1.99], "O9–Mo(s)": [1.98]}, "own_bonds_Å": {"Mo1–Br2": 2.69, "Mo1–Br3": 2.68, "N4–H5": 1.02, "N4–H6": 1.02, "N4–H7": 1.02, "Mo1–O8": 1.83, "Mo1–O9": 1.86}, "bader_charge_e": -1.49, "bader_charges_e": {"Mo1": 1.4, "Br2": -0.51, "Br3": -0.5, "N4": -1.03, "H5": 0.35, "H6": 0.34, "H7": 0.35, "O8": -0.94, "O9": -0.95}, "work_function_eV": {"clean": 4.15, "with_it": 4.88}, "d_band_centre_of_the_bonded_atoms_when_clean_eV": -0.3, "largest_move_of_a_slab_atom_Å": 0.14, "wavenumbers_cm-1": "58i 49 59 74 90 101 103 125 131 138 166 171 235 244 254 256 321 427 471 663 689 955 1592 1611 3351 3477 3495", "structure_Å": "Mo1 0.00 0.00 1.74; Br2 -1.76 1.94 2.36; Br3 1.80 1.90 2.34; N4 -0.06 -2.85 3.97; H5 -0.89 -2.84 3.38; H6 -0.03 -3.75 4.46; H7 0.75 -2.80 3.35; O8 -1.39 -1.20 1.75; O9 1.41 -1.21 1.82; Mo(s) -1.45 -1.29 -0.24; Mo(s) 1.52 1.64 -0.25; Mo(s) -1.39 1.63 -0.21; Mo(s) 1.48 -1.28 -0.16"}}, "doubts": ["Some of these results are doubtful; see the notes after them."], "notes_on_the_results": {"doubts": ["NH3* had the program's warning on its electronic state: density in vacuum.", "The minimum just after the top lies 0.43 eV below the products apart, so the way back from there is that much higher."]}, "run_times": ["a search for a fragment's poses with the learned potential PET-MAD (117 atoms): 1,673 s on 16 vCPUs (Intel Xeon).", "a search for a step's saddles with the learned potential PET-MAD (117 atoms): 2,681 s on 16 vCPUs (Intel Xeon).", "rev-vdW-DF2 search for a saddle and its ends in our DFT code, with the learned potential PET-MAD choosing the steps, 2 runs (117 atoms): 1,615 to 1,917 s each on 16 vCPUs (AMD EPYC, Intel Xeon).", "rev-vdW-DF2 relaxation of a slab in our DFT code (108 atoms): 56 s on 16 vCPUs (AMD EPYC).", "rev-vdW-DF2 single point on a slab in our DFT code, with a search for lower electronic states, 3 runs (108 to 117 atoms): 53 to 1,332 s each on 16 vCPUs (Intel Xeon).", "r²SCAN+rVV10 single point on a slab in our DFT code, with a search for lower electronic states, 2 runs (108 to 117 atoms): 266 to 836 s each on 16 vCPUs (AMD EPYC, Intel Xeon).", "optB88-vdW single point on a slab in our DFT code, with a search for lower electronic states, 2 runs (108 to 117 atoms): 121 to 157 s each on 16 vCPUs (AMD EPYC, Intel Xeon).", "RPBE single point on a slab in our DFT code, with a search for lower electronic states, 2 runs (108 to 117 atoms): 88 to 153 s each on 16 vCPUs (AMD EPYC, Intel Xeon).", "searches for saddles and their ends with a learned potential, and not DFT (117 atoms): 52 s on one shared H100.", "rev-vdW-DF2 force constants of an adsorbate by finite differences in our DFT code, 2 runs (117 atoms): 616 to 666 s each on 16 vCPUs (AMD EPYC)."]}